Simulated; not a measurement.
{"formula": "C14H10BrF3O4", "space_group": "P-1", "property": "relaxed structure and formation energy", "method": {"name": "r²SCAN+rVV10", "program": "dft", "known_error": "On molecular and organic crystals with hydrogen in our tests, none with a Hubbard U, it put 14 formation energies 0.1 eV per atom below their measured enthalpies, and made volumes 5% too small, on average. Its competing phases and elements may have used any of our builds. Put on one zero, their energies agreed within 0.13 meV per atom in nine of ten, but about one magnetic run in fifty ended in another state."}, "notes": ["The hull is built from a list of measured and predicted phases of these elements, in the same method. Most of those were relaxed by a learned potential and then loosely by DFT, which in a few left the potential's cell as it was.", "The formation energy leaves out zero-point energy, which matters with so much hydrogen.", "The cohesive energy is relative to free atoms, and not to free molecules.", "An organic compound can lie far above the hull and still keep, since its bonds change only over high barriers.", "The groups are judged by their atoms' distances, and leave out bonds to metals.", "A label such as C1 counts that element's sites, in the structure's order.", "The formation energy is relative to graphite, H₂ molecules, O₂ molecules, solid Br₂ and F₂ molecules.", "Our list of phases has no other structure of this formula, so none was compared.", "In a crystal of molecules, the gap in r²SCAN+rVV10 was typically 35 to 45% narrower than by G₀W₀ in our tests."], "values": {"formation_energy_eV_per_atom": -0.471, "energy_above_hull_meV_per_atom": 256, "cohesive_energy_eV_per_atom": 5.06, "band_gap_eV": 2.83, "gap_is_direct": false, "least_direct_gap_eV": 2.84, "density_g_per_cm3": 1.91, "volume_Å3_per_atom": 10.28, "magnetic_order": "none", "covalent_groups_of_non_metals_per_formula_unit": {"C14H10BrF3O4": 1}, "dimensions_of_bonding": 0, "is_polar": false, "nearest_neighbours_Å": {"C–H": 1.08, "C–O": 1.2, "C–F": 1.34, "C–C": 1.35, "C–Br": 2.02}, "neighbours": {"C1 and C4": "3 C at 1.35 to 1.51 Å", "C2, C3, C5 and C11": "1 H at 1.08 Å and 2 C at 1.35 to 1.44 Å (C–C–C 118 to 121°)", "C6": "3 F (2 at 1.34 and 1 at 1.35 Å) and 1 C at 1.51 Å", "C7 and C8": "2 C at 1.38 to 1.41 Å and 1 O at 1.36 to 1.38 Å", "C9 and C12": "3 H at 1.09 Å and 1 C at 1.51 Å", "C10 and C14": "2 O (1 at 1.20 to 1.21 and 1 at 1.36 to 1.38 Å) and 1 C at 1.44 to 1.52 Å", "C13": "3 C (2 at 1.51 and 1 at 1.52 Å) and 1 Br at 2.02 Å", "H1, H2, H3, H4, H5, H6, H7, H8, H9 and H10": "1 C at 1.08 to 1.09 Å", "O1 and O2": "2 C at 1.36 to 1.38 Å (117 to 123° apart)", "O3 and O4": "1 C at 1.20 to 1.21 Å", "Br": "1 C at 2.02 Å", "F1, F2 and F3": "1 C at 1.34 to 1.35 Å"}, "lowest_mixture_of_other_formulas": [{"formula": "C", "share_of_atoms": 0.422}, {"formula": "(H3O)(HF)F", "space_group": "P2_1/c", "share_of_atoms": 0.219, "formation_energy_eV_per_atom": -1.46, "structure_is_from": "the Materials Project"}, {"formula": "(H3O)F", "space_group": "Pnma", "share_of_atoms": 0.156, "formation_energy_eV_per_atom": -1.363, "structure_is_from": "the Materials Project"}, {"formula": "(H3O)Br", "space_group": "R3m", "share_of_atoms": 0.156, "formation_energy_eV_per_atom": -0.827, "structure_is_from": "the Materials Project"}, {"formula": "CO2", "space_group": "Pa-3", "share_of_atoms": 0.047, "formation_energy_eV_per_atom": -1.384, "structure_is_from": "the Materials Project"}], "energy_above_that_mixture_meV_per_atom": 256}, "structure": {"cell": {"a": 6.015, "b": 10.761, "c": 10.837, "alpha": 101.81, "beta": 92.75, "gamma": 105.39}, "sites": [["C", "2i", 0.001, 0.1168, 0.271], ["C", "2i", 0.0303, 0.7419, 0.8854], ["C", "2i", 0.0424, 0.3003, 0.0076], ["C", "2i", 0.0564, 0.164, 0.1586], ["C", "2i", 0.0876, 0.0223, 0.3026], ["C", "2i", 0.1442, 0.8206, 0.6402], ["C", "2i", 0.204, 0.2485, 0.9435], ["C", "2i", 0.2143, 0.1119, 0.0879], ["C", "2i", 0.2109, 0.5897, 0.3161], ["C", "2i", 0.2432, 0.9674, 0.2262], ["C", "2i", 0.292, 0.1543, 0.9812], ["C", "2i", 0.3866, 0.2689, 0.5916], ["C", "2i", 0.4667, 0.6221, 0.3019], ["C", "2i", 0.4881, 0.3572, 0.8303], ["H", "2i", -0.026, 0.3713, 0.9726], ["H", "2i", 0.049, 0.9856, 0.387], ["H", "2i", 0.1561, 0.7014, 0.8357], ["H", "2i", 0.111, 0.511, 0.2382], ["H", "2i", 0.1552, 0.6784, 0.3156], ["H", "2i", 0.1786, 0.5605, 0.4055], ["H", "2i", 0.2025, 0.2527, 0.6009], ["H", "2i", 0.4162, 0.1144, 0.9291], ["H", "2i", 0.4224, 0.2949, 0.501], ["H", "2i", 0.4339, 0.178, 0.5943], ["O", "2i", 0.2643, 0.286, 0.832], ["O", "2i", 0.2984, 0.016, 0.1203], ["O", "2i", 0.3329, 0.8847, 0.248], ["O", "2i", 0.3726, 0.6019, 0.0776], ["Br", "2i", 0.4329, 0.5426, 0.6973], ["F", "2i", 0.0347, 0.6921, 0.5924], ["F", "2i", 0.1895, 0.8786, 0.5421], ["F", "2i", 0.3507, 0.8261, 0.6986]], "relaxed_in": "r²SCAN+rVV10", "before_relaxation": {"source": "a measured one from the Crystallography Open Database", "space_group": "P-1", "cell": {"a": 6.184, "b": 11.03, "c": 11.062, "alpha": 99.98, "beta": 91.8, "gamma": 104.39}, "sites": [["C", "2i", 0.0028, 0.1127, 0.2666], ["C", "2i", 0.0183, 0.7437, 0.8873], ["C", "2i", 0.0551, 0.2993, 0.008], ["C", "2i", 0.0623, 0.1621, 0.1559], ["C", "2i", 0.0853, 0.0194, 0.2966], ["C", "2i", 0.1453, 0.83, 0.6477], ["C", "2i", 0.2119, 0.2482, 0.9452], ["C", "2i", 0.2151, 0.112, 0.0872], ["C", "2i", 0.221, 0.5855, 0.3145], ["C", "2i", 0.2386, 0.9661, 0.2219], ["C", "2i", 0.2926, 0.1541, 0.9821], ["C", "2i", 0.3924, 0.2802, 0.599], ["C", "2i", 0.4693, 0.6167, 0.2974], ["C", "2i", 0.4892, 0.3558, 0.831], ["H", "2i", 0.0005, 0.3615, 0.9798], ["H", "2i", 0.0426, 0.9882, 0.3675], ["H", "2i", 0.1232, 0.7098, 0.8443], ["H", "2i", 0.1431, 0.5179, 0.2493], ["H", "2i", 0.1669, 0.6596, 0.3129], ["H", "2i", 0.1955, 0.5591, 0.3923], ["H", "2i", 0.2361, 0.2683, 0.6113], ["H", "2i", 0.3959, 0.1199, 0.9378], ["H", "2i", 0.4216, 0.306, 0.5213], ["H", "2i", 0.4328, 0.2017, 0.5995], ["O", "2i", 0.2731, 0.287, 0.8344], ["O", "2i", 0.2975, 0.0158, 0.1193], ["O", "2i", 0.3223, 0.8839, 0.2441], ["O", "2i", 0.3784, 0.6118, 0.0827], ["Br", "2i", 0.4309, 0.5417, 0.7048], ["F", "2i", 0.0518, 0.7082, 0.6026], ["F", "2i", 0.1893, 0.8893, 0.5528], ["F", "2i", 0.3423, 0.8353, 0.7038]]}}, "measured": ["Measured at 298 K: a = 6.184 Å, b = 11.030 Å, c = 11.062 Å, α = 99.98°, β = 91.80° and γ = 104.39° (Haridharan et al., Acta Crystallographica E, 2010; COD 2226459). The relaxed volume is 8.3% smaller. In the measured cell, the relaxed fractional coordinates put every atom but H within 0.20 Å of its measured place, and every H within 0.26 Å. A measured place of H is often rough, above all where it was found with X-rays, which hardly see H and put it too near the atom that it is bonded to."], "notes_on_the_results": {"notes": ["DFT reaches this structure both by itself and after a learned potential has taken the relaxation's first steps. No distortion of lower symmetry was looked for, except any that an order of spins or orbitals brings, so the crystal may be unstable against one.", "Its volume ends 8% smaller than in the measured structure from which it began. The calculation leaves out thermal and zero-point expansion.", "The strongest bonds, judged by their lengths, form separate C₁₄H₁₀O₄BrF₃ groups, and the shortest contact between those is H–O at 2.24 Å. Between atoms other than H it is O–F at 2.74 Å.", "No moments survive from a start with parallel spins.", "The band gap is indirect, from the zone-boundary point k = (0.5, 0, −0.5) to the zone-boundary point k = (0.5, 0, 0). At their nearest, the two edges' k-points lie 0.30 Å⁻¹ apart. The least direct gap lies at the zone-boundary point k = (0.5, 0, −0.5). Here k is in the reciprocal axes of the conventional cell."]}, "run_times": {"relaxation_and_ground_state": ["The learned potential PET-MAD, first guess at the structure, which DFT may not use (64 atoms): 64 s on 4 vCPUs (AMD EPYC).", "r²SCAN+rVV10 single point, 2 runs (64 atoms, 16 k-points, spin-polarised): 12 to 23 s each on 16 vCPUs.", "r²SCAN+rVV10 relaxation, 5 runs (64 atoms): from 8 s (16 k-points, 2 steps) to 78 s (16 k-points, 14 steps) on 16 vCPUs, summing to 2.8 min.", "r²SCAN+rVV10 single point with band energies, 2 runs (64 atoms, 16 k-points): 19 s (bands at 61 k-points) and 46 s (bands at 90 k-points) on 16 vCPUs.", "Together these used 76 vCPU-minutes."]}}